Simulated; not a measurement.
{"formula": "CaGa2Cl8", "space_group": "C2/c", "property": "Bader charges", "method": {"name": "r²SCAN+rVV10, with Bader's analysis of the density", "program": "our DFT code", "known_error": "In our tests on over 100 crystals, our DFT code's and VASP's mean charges of an element differed by 0.01 e in the median, and by about 0.3 e at most, in perchlorates, where our DFT code's match a calculation with all the electrons."}, "notes": ["A Bader charge is not an oxidation state: in a salt it's usually smaller, and in an alloy it also counts how the atoms share the space.", "Our own script averages the atoms' charges, and gives any maximum of the density on a bond between two like atoms of a non-metal or metalloid to those atoms.", "The remaining notes are on the crystal's structure and ground state.", "The gap of a halide in r²SCAN+rVV10 is typically 25 to 35% too narrow, by our tests."], "caution": "The crystal's structure or ground state is in some doubt; see the notes after the results.", "structure": {"cell": {"a": 21.059, "b": 6.868, "c": 12.27, "beta": 137.86}, "sites": [["Ca", "4e", 0, -0.1391, 0.25], ["Ga", "8f", 0.0897, 0.2709, 0.5329], ["Cl", "8f", 0.0571, 0.1847, 0.1797], ["Cl", "8f", 0.126, 0.2938, 0.7518], ["Cl", "8f", 0.1206, 0.5525, 0.4987], ["Cl", "8f", 0.1687, 0.0343, 0.556]], "relaxed_in": "r²SCAN+rVV10", "starting_structure": "a calculated one from the Alexandria database"}, "values": {"mean_charges_e": {"Ca": 1.64, "Ga": 1.66, "Cl": -0.62}, "mean_basin_volumes_Å3": {"Ca": 13.6, "Ga": 10.7, "Cl": 31.3}}, "ground_state": {"method": "r²SCAN+rVV10", "program": "our DFT code", "energy_above_hull_meV_per_atom": 0, "magnetic_order": "none"}, "notes_on_the_results": {"notes": ["The basins leave out 4% of the cell, where the density is under 0.001 electrons per bohr³.", "The remaining notes are on the crystal's structure and ground state.", "The crystal's relaxation moved far from the starting structure."]}, "run_times": {"this_property": ["Our DFT code, r²SCAN+rVV10 single point with Bader charges (22 atoms, 72 k-points): 25 s on 16 vCPUs (Intel Xeon)."]}}